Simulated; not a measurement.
{"formula": "PbFe2O(BO3)2", "space_group": "R32", "property": "effective masses", "method": {"name": "r²SCAN+U without spin–orbit coupling or phonons, as the bare bands' conductivity masses, averaged over each edge's carriers at 300 K", "program": "The DFT code and BoltzTraP2 26.3.1"}, "notes": ["A carrier's mass is the harmonic mean over directions.", "The distance to the next band is the least at one k-point, among the states within 0.1 eV of the edge.", "The masses are averaged over magnetic domains.", "Spin–orbit coupling on its heavy atoms can change the masses markedly.", "The moments are held in their order, which a real crystal may have lost at 300 K. Another order, even of nearly the same energy, can halve or double a heavy mass.", "Values are capped at 50 mₑ. A heavier mass is only rough, and the interpolation's noise can make it far too light.", "These masses can depend strongly on the U, and with the same U two codes differed by a quarter in one of our tests. Real carriers in such a crystal may hop as small polarons, which are left out.", "The remaining notes are on the crystal's structure and ground state.", "In our tests on oxides, the gap in r²SCAN with a U missed measured ones by 0.5 eV on average, and was about as often too wide as too narrow.", "r²SCAN+U can choose the wrong magnetic order, or give one to a crystal that really has none."], "caution": "Some of these results are doubtful; see the notes after them.", "values": {"electron_mass_mₑ": "over 50", "electron_masses_by_direction_mₑ": {"in the ab plane": 48, "along c": "over 50"}, "electron_density_of_states_mass_mₑ": 28, "effective_density_of_conduction_states_at_300_K_per_cm3": 3.7e+21, "distance_to_the_next_conduction_band_of_its_spin_eV": 0.0, "hole_mass_mₑ": 5.2, "hole_masses_by_direction_mₑ": {"in the ab plane": 4.1, "along c": 12}, "hole_density_of_states_mass_mₑ": 9.3, "effective_density_of_valence_states_at_300_K_per_cm3": 7.1e+20, "distance_to_the_next_valence_band_of_its_spin_eV": 0.04}, "structure": {"cell": {"a": 5.052, "c": 25.03}, "sites": [["Pb", "3a", 0, 0, 0], ["Fe", "6c", 0, 0, 0.4291], ["B", "6c", 0, 0, 0.2673], ["O", "3b", 0, 0, 0.5], ["O", "18f", 0.0388, 0.289, 0.2689]], "relaxed_in": "r²SCAN+U (U = 2.5 eV on Fe)", "starting_structure": "a calculated one from the Alexandria database"}, "ground_state": {"method": "r²SCAN+U", "program": "dft", "energy_above_hull_meV_per_atom": 77, "magnetic_order": "antiferromagnetic"}, "notes_on_the_results": {"notes": ["Electrons: 47.7 mₑ in the ab plane and 170 along c, with a harmonic mean of 63. Their density-of-states mass, with all bands and valleys, is 27.9 mₑ. At the edge's own wavevector, the next band of its spin lies 0.02 eV higher. Among the states within 0.1 eV of the edge, that vertical distance falls to zero.", "The magnetic cell is twice as large as the crystal's primitive cell. That folds the bands, so the next band can be the same one, brought from another wavevector.", "The remaining notes are on the crystal's structure and ground state.", "In its magnetic order, a distortion shifts atoms by up to 0.02 Å, which is averaged out in the structure that is given."], "on_the_method": {"known_error": "We have no test on magnets or on bands as narrow as its electrons' and holes', whose masses depend strongly on the functional and the U, and whose real carriers often hop as small polarons."}}, "run_times": {"this_property": ["r²SCAN+U single point with band energies, 6 runs (24 atoms, 120 k-points, spin-polarised): from 28 s (bands at 2 k-points) to 3.5 min (bands at 320 k-points) on 16 vCPUs, summing to 10 min.", "BoltzTraP2, band interpolation and Boltzmann transport (24 atoms, 18 bands, 549 irreducible k-points): 7 s on 4 vCPUs (AMD EPYC).", "Together these used 2.8 vCPU-hours."]}}